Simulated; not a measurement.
{"title": "First ligand exchange, on θ-TaN(0001), with a full layer of NH in the places of the next N: TaCl₅ binds at N–H and loses Cl as HCl", "sort": "first ligand exchange", "process": "Steps of this sort occur in a precursor's half-cycle of atomic layer deposition. These molecules and this surface are one of many combinations that were calculated for comparison, and need not be a working process.", "equation": "N–H* + TaCl₅ → N–TaCl₄* + HCl", "notation": "A star marks what is bound to the surface.", "surface": "θ-TaN(0001), with a full layer of NH in the places of the next N", "molecules": ["TaCl₅, tantalum pentachloride", "HCl, hydrogen chloride"], "series": [{"series": "on several surfaces: TaCl₅ binds at X–H and loses Cl as HCl", "what_changes": "the surface", "here": "θ-TaN(0001), with a full layer of NH in the places of the next N"}, {"series": "on θ-TaN(0001), with a full layer of NH in the places of the next N: TaL₅ binds at N–H and loses L as HL", "what_changes": "the ligand L", "here": "Cl"}, {"series": "on θ-TaN(0001), with a full layer of NH in the places of the next N: TaCl₅ loses one Cl after another, the first as it arrives from the gas", "what_changes": "the number of ligands already lost", "here": 0}], "method": {"slab": "The slab was cut from the bulk crystal, with 7 atomic layers, and Ta outermost on both sides. The lowest 3 are held at the bulk's places. The cell has r²SCAN+rVV10's own lattice constants. θ-TaN has the structure of WC, and isn't the usual hexagonal phase, ε. Barrier films are mostly cubic or amorphous. The full, ordered layer is an idealised ending. For this record DFT relaxed all but the 36 held atoms of the slab's 108 (Ta₄₈N₄₈H₁₂), in a periodic cell of 10.15 by 10.15 Å at 120° (0.89 nm²) that is 27.5 Å high.", "dft": "Plane-wave PAW DFT in our DFT code, with a cutoff of 510 eV (around which the plane waves fade out), a 3×3 mesh of k-points shifted from Γ by 0.5 and 0.5 of a step, Gaussian smearing of 0.2 eV and a dipole correction. Each gas is one molecule in a box, at the same cutoff. Structures were converged on r²SCAN+rVV10's own forces, to 0.03 eV/Å unless a doubt says otherwise, by our optimiser, in which a learned potential only chooses the next point. Each energy is then a single point with a search for lower electronic states, magnetic ones included. The values in rev-vdW-DF2 and RPBE are such single points on r²SCAN+rVV10's structures, and not those methods' own minima or saddles. RPBE has no dispersion term, so can put a state that dispersion binds, as it does a large adsorbed molecule, far too high.", "search": "Paths were searched with the potential PET-MAD (PET-MAD-S 1.6, learned from r²SCAN without spin), with D3(BJ) added. From 8 choices of reacting atoms it relaxed 284 poses with the bonds half made, tried to climb from 22 of them to saddles, and drove the bonds from 30 other starts, and found 18 paths, repeats included. The choices were of these sorts: at an NH bonded to three Ta, with that group's own hydrogen; at an NH bonded to three Ta, with the proton of a neighbour, an NH bonded to three Ta; at an NH bonded to three Ta, with that group's own hydrogen, from a start that also touches an NH bonded to three Ta. A second learned potential made 139 further searches for saddles and relaxed 200 poses of the adsorbed gas. 4 of the lowest paths were then tried in DFT. The record gives one that runs downhill from the gas if there is one, and otherwise the lowest, preferring those without side reactions. Each saddle has a negative curvature in DFT, and was followed down on both sides. A lower path, or another reaction altogether, may exist. Any barrier between the gas and the path's start wasn't searched for in DFT.", "zero_point_terms": "They are harmonic, from the vibrations of 15 atoms at and around the reacting bonds, with all the others held. Each is for r²SCAN+rVV10's own states, and needn't suit a method whose value is between others.", "warnings": "The optimiser's points go through the program's interface for dynamics, which can warn of a trajectory's energy whenever the search jumps to an unrelated structure. A real change of electronic state at a given structure shows against its single point, and is then listed as a doubt."}, "known_errors": ["This sort of step missed our check against measurements. Against 4 measured apparent activation energies, of silanes with silica's OH and of water with Al–CH₃, with zero-point terms added, r²SCAN+rVV10 was off by 0.27 eV on average (31% of their mean size), and too low in 2. On the same structures the error was 0.26 eV (30%) in HSE06-D3(BJ), 0.28 eV (33%) in rev-vdW-DF2, 0.48 eV (56%) in RPBE. Of 5 differences over 0.3 eV between those cases, r²SCAN+rVV10 had the right sign in 3, and was off by 0.45 eV (55%) on average. One reference was measured in supercritical CO₂, and one is our slope through two measured rates. No barrier of a metal precursor, or on a nitride, was checked. As a rough test of energies, one molecule's ligand exchanges in r²SCAN+rVV10 released this share of a whole cycle's measured heat, which includes the film's condensation: 72% for Al₂O₃.", "In 97 random steps of this kind, searched with one potential, a second search with twice the tries found a path more than 0.1 eV lower, or one with no barrier, in 16, where barriers averaged 0.9 eV. Three slower ones hadn't ended, and neither search can find a mechanism that wasn't among its routes.", "On our structures, mostly of non-metals, VASP's single points repeated 133 of r²SCAN+rVV10's barriers to 0.008 eV on average (1% of their mean size), and 159 reaction energies to 0.012 eV (1%). A finer k-mesh moved such values by under 0.01 eV on average (under 1%), and by 0.17 eV at most.", "Energies are electronic ones, extrapolated to no smearing, with no zero-point, thermal or entropy terms and no spin–orbit coupling. They hold for this slab and coverage, and the slab's size wasn't varied for this case."], "doubts": ["Some of these results are doubtful; see the notes after them."], "reacting_bonds": {"site_and_mechanism": "at an NH bonded to three Ta, with the proton of a neighbour, an NH bonded to three Ta", "bonds_to_form": ["H108–Cl111", "Ta109–N85"], "bonds_to_break": ["N107–H108"], "pairs_that_the_search_drew_together": ["H86–N107"], "bonds_free_to_break_or_stay": ["Ta109–Cl111", "N85–H86"]}, "outcome": "One saddle was found on the path. The path's largest rise is from the adsorbed complex to the products apart.", "values": [{"quantity": "barrier, for a later part of the step"}, {"quantity": "saddle's energy from the gas, for a later part of the step"}, {"quantity": "reverse barrier, for a part of the step", "definition": "The energy of the saddle less that of the path's end.", "eV": {"r²SCAN+rVV10": 0.06, "rev-vdW-DF2": 0.06, "RPBE": 0.03}, "agreement": "The slab's 2 methods with dispersion span 0.00 eV.", "zero_point_term_to_add_eV": {"r²SCAN+rVV10": -0.02}}, {"quantity": "largest rise", "definition": "Each method's own largest rise from one state to a later one, between the reactants and the products, among the states that it calculated. In r²SCAN+rVV10 it's from the adsorbed complex to the products apart.", "eV": {"r²SCAN+rVV10": 1.33, "rev-vdW-DF2": 1.24, "RPBE": 1.83}, "agreement": "The slab's 2 methods with dispersion span 0.09 eV, or 7% of r²SCAN+rVV10's value.", "zero_point_term_to_add_eV": {"r²SCAN+rVV10": -0.14}}, {"quantity": "adsorption energy", "definition": "The energy of the adsorbed complex less that of the reactants apart. It's negative where the gas binds, before it reacts. Only places near the reacting sites were searched.", "eV": {"r²SCAN+rVV10": -1.02, "rev-vdW-DF2": -0.73}, "zero_point_term_to_add_eV": {"r²SCAN+rVV10": 0.01}}, {"quantity": "reaction energy"}, {"quantity": "reaction energy to the lowest product found"}, {"quantity": "reaction energy before anything leaves"}, {"quantity": "desorption energy of what leaves", "definition": "The energy of the products apart less that of the path's end. It includes the surface's relaxation afterwards, and no barrier to it was searched for.", "eV": {"r²SCAN+rVV10": 0.4, "rev-vdW-DF2": 0.37, "RPBE": 0.03}, "agreement": "The slab's 2 methods with dispersion agree on the sign, and span 0.03 eV, or 8% of r²SCAN+rVV10's value.", "zero_point_term_to_add_eV": {"r²SCAN+rVV10": -0.04}}], "notes": ["No rate is given, since the barrier or the vibrations that were calculated don't support one.", "rev-vdW-DF2's values are less sure, since the program warned of the adsorbed complex (density in vacuum, unconfirmed state).", "In rev-vdW-DF2 the atoms' moments differ much from r²SCAN+rVV10's in the surface before the step, the saddle, the path's end, the adsorbed complex and the surface after the step.", "RPBE's values are less sure, since the program warned of the adsorbed complex (density in vacuum, unconfirmed state).", "In RPBE the atoms' moments differ much from r²SCAN+rVV10's in the surface before the step, the saddle, the path's end, the adsorbed complex and the surface after the step."], "states": {"about": "All of these are r²SCAN+rVV10's, unless a key names another method. An atom's number is its place in the cell, and a bonded neighbour is any atom within about 1.3 times the sum of the covalent radii, which at a saddle can be a mere contact. Energies count from the surface before the step, with any arriving gas far away. An imaginary wavenumber is from DFT's curvature along a direction that the optimiser's model gave, so its size is a lower limit. Stiff vibrations are the harmonic ones above 1300 cm⁻¹, of the atoms around the reacting bonds alone. Atoms' moments are Hirshfeld's. Where a molecule has no bound empty level, its LUMO is a state of its box. The dipole is the whole cell's, and is positive where its positive end is on top.", "in_order": [{"state": "the surface before the step", "is": "a minimum", "lengths_Å": {"N107–H108": 1.01, "H86–N107": 3.1, "N85–H86": 1.01}, "stiff_vibrations_per_cm": [3526, 3528], "bonded_neighbours_Å": {"N85": "H86 1.01, Ta74 2.09, Ta77 2.09, Ta73 2.09", "H86": "N85 1.01", "N107": "H108 1.01, Ta73 2.09, Ta84 2.09, Ta76 2.09", "H108": "N107 1.01"}, "bader_charges_e": {"N85": -1.43, "H86": 0.35, "N107": -1.43, "H108": 0.35}, "moments_muB": {"cell": 0.34, "N85": 0.02, "H86": 0.0, "N107": 0.02, "H108": 0.0}, "work_function_eV": 2.92, "cell's_moment_by_method_muB": {"r²SCAN+rVV10": 0.3, "rev-vdW-DF2": 0.0, "RPBE": 0.0}, "dipole_e_Å": 1.13}, {"state": "the arriving gas", "is": "a molecule of TaCl₅", "lengths_Å": {"Ta109–Cl111": 2.27}, "bonded_neighbours_Å": {"Ta109": "Cl110 2.27, Cl112 2.27, Cl111 2.27, Cl114 2.32, Cl113 2.32", "Cl111": "Ta109 2.27"}, "bader_charges_e": {"Ta109": 2.56, "Cl111": -0.5}, "homo_lumo_gap_eV": {"r²SCAN+rVV10": 3.79}}, {"state": "the adsorbed complex", "is": "a minimum off the path, the lowest that was found with the gas whole, which may lie at another site", "energy_eV": -1.02, "lengths_Å": {"Ta109–Cl111": 2.23, "Cl114–H98": 2.68, "Cl113–H90": 2.7}, "stiff_vibrations_per_cm": [3522, 3523], "bonded_neighbours_Å": {"H90": "N89 1.01", "H98": "N97 1.01", "Ta109": "Cl111 2.23, Cl110 2.34, Cl112 2.34, Cl114 2.34, Cl113 2.34", "Cl111": "Ta109 2.23", "Cl113": "Ta109 2.34", "Cl114": "Ta109 2.34"}, "bader_charges_e": {"H90": 0.4, "H98": 0.39, "Ta109": 2.4, "Cl111": -0.48, "Cl113": -0.59, "Cl114": -0.59, "sum over the atoms from the gas": -0.46}, "moments_muB": {"cell": 0.66, "H90": 0.01, "H98": 0.0, "Ta109": -0.4, "Cl111": 0.0, "Cl113": -0.03, "Cl114": -0.03}, "work_function_eV": 4.33, "dipole_e_Å": 0.45}, {"state": "the path's start", "is": "a minimum", "energy_eV": -0.62, "lengths_Å": {"H108–Cl111": 2.51, "Ta109–N85": 2.15, "N107–H108": 1.03, "H86–N107": 2.57, "Ta109–Cl111": 5.73, "N85–H86": 1.04}, "other_bonds_since_the_reactants": "N93–Ta109 formed"}, {"state": "the saddle", "is": "a saddle", "lengths_Å": {"H108–Cl111": 1.28, "Ta109–N85": 2.12, "N107–H108": 4.03, "H86–N107": 2.52, "Ta109–Cl111": 5.71, "N85–H86": 1.04}, "angles_deg": {"N107–H108–Cl111": 95, "Ta109–Cl111–H108": 57, "Cl111–Ta109–N85": 144, "H86–N85–Ta109": 94}, "imaginary_wavenumber_per_cm": 95, "stiff_vibrations_per_cm": [2919, 3136], "bonded_neighbours_Å": {"N85": "H86 1.04, Ta109 2.12, Ta77 2.16, Ta74 2.16, Ta73 2.31", "H86": "N85 1.04, Ta73 2.21", "N107": "Ta76 1.96, Ta84 2.00, Ta73 2.06", "H108": "Cl111 1.28", "Ta109": "N93 2.11, N85 2.12, Cl110 2.38, Cl114 2.39, Cl113 2.41, Cl112 2.41", "Cl111": "H108 1.28"}, "bader_charges_e": {"N85": -1.52, "H86": 0.4, "N107": -1.35, "H108": 0.31, "Ta109": 2.58, "Cl111": -0.3}, "moments_muB": {"cell": 0.04, "N85": 0.0, "H86": 0.0, "N107": -0.01, "H108": 0.0, "Ta109": 0.01, "Cl111": 0.0}, "work_function_eV": 5.37, "dipole_e_Å": -0.07, "other_bonds_since_the_reactants": "N93–Ta109 formed"}, {"state": "the path's end", "is": "a minimum", "energy_eV": -0.1, "lengths_Å": {"H108–Cl111": 1.3, "Ta109–N85": 2.11, "N107–H108": 4.47, "H86–N107": 2.52, "Ta109–Cl111": 5.08, "N85–H86": 1.04}, "stiff_vibrations_per_cm": [2664, 3127], "bonded_neighbours_Å": {"N85": "H86 1.04, Ta109 2.11, Ta74 2.15, Ta77 2.16, Ta73 2.31", "H86": "N85 1.04, Ta73 2.20", "N107": "Ta76 1.96, Ta84 2.00, Ta73 2.06", "H108": "Cl111 1.30", "Ta109": "N85 2.11, N93 2.12, Cl110 2.37, Cl114 2.38, Cl113 2.41, Cl112 2.44", "Cl111": "H108 1.30"}, "bader_charges_e": {"N85": -1.52, "H86": 0.4, "N107": -1.34, "H108": 0.34, "Ta109": 2.58, "Cl111": -0.35}, "moments_muB": {"cell": 0.03, "N85": 0.0, "H86": 0.0, "N107": -0.01, "H108": 0.0, "Ta109": 0.01, "Cl111": 0.0}, "work_function_eV": 5.54, "dipole_e_Å": -0.15, "other_bonds_since_the_reactants": "N93–Ta109 formed"}, {"state": "the surface after the step", "is": "a minimum", "lengths_Å": {"Ta109–N85": 2.12, "H86–N107": 2.53, "N85–H86": 1.04}, "stiff_vibrations_per_cm": [3143], "bonded_neighbours_Å": {"N85": "H86 1.04, Ta109 2.12, Ta74 2.15, Ta77 2.15, Ta73 2.31", "H86": "N85 1.04, Ta73 2.21", "N107": "Ta76 1.96, Ta84 2.00, Ta73 2.06", "Ta109": "N85 2.12, N93 2.12, Cl110 2.37, Cl112 2.39, Cl114 2.40, Cl113 2.42"}, "bader_charges_e": {"N85": -1.52, "H86": 0.4, "N107": -1.35, "Ta109": 2.58}, "moments_muB": {"cell": 0.04, "N85": 0.0, "H86": 0.0, "N107": -0.01, "Ta109": 0.0}, "work_function_eV": 5.49, "dipole_e_Å": -0.12, "other_bonds_since_the_reactants": "N93–Ta109 formed"}, {"state": "the leaving gas", "is": "a molecule of HCl", "lengths_Å": {"H108–Cl111": 1.28}, "stiff_vibrations_per_cm": [2970], "bonded_neighbours_Å": {"H108": "Cl111 1.28", "Cl111": "H108 1.28"}, "bader_charges_e": {"H108": 0.29, "Cl111": -0.29}, "homo_lumo_gap_eV": {"r²SCAN+rVV10": 7.77}}]}, "structures": {"about": "Positions in Å of the reacting groups and the atoms that hold them, with the vacuum along +z. The slab is periodic in its plane, so two bonded atoms may be printed a cell apart. The minima and saddles are r²SCAN+rVV10's.", "the path's start": "Ta73 -2.53 4.39 14.65; Ta74 -2.51 7.30 14.65; Ta76 -0.02 2.94 14.64; Ta77 0.03 5.83 14.66; Ta84 2.49 10.24 14.64; N85 -1.61 5.96 16.05; H86 -2.14 5.29 16.65; N93 0.73 7.33 16.05; N107 -1.68 2.89 15.85; H108 -6.64 11.50 16.86; Ta109 -0.46 6.68 17.72; Cl110 -0.97 4.56 18.63; Cl111 -5.72 9.79 18.45; Cl112 0.09 8.79 18.65; Cl113 1.67 6.09 18.62; Cl114 -2.56 7.26 18.64", "the saddle": "Ta73 -2.53 4.37 14.63; Ta74 -2.52 7.31 14.65; Ta76 -0.04 2.93 14.69; Ta77 0.02 5.83 14.65; Ta84 2.52 10.27 14.68; N85 -1.62 5.95 16.06; H86 -2.11 5.23 16.62; N93 0.73 7.31 16.06; N107 -1.67 2.89 15.79; H108 -6.81 9.70 19.30; Ta109 -0.46 6.66 17.68; Cl110 -0.96 4.52 18.59; Cl111 -5.67 9.13 19.13; Cl112 0.10 8.79 18.67; Cl113 1.67 6.07 18.63; Cl114 -2.56 7.24 18.66", "the path's end": "Ta73 -2.53 4.37 14.63; Ta74 -2.52 7.31 14.65; Ta76 -0.04 2.93 14.68; Ta77 0.02 5.83 14.65; Ta84 2.52 10.27 14.68; N85 -1.62 5.94 16.05; H86 -2.12 5.22 16.61; N93 0.72 7.31 16.06; N107 -1.67 2.89 15.78; H108 -7.81 8.93 19.15; Ta109 -0.47 6.63 17.68; Cl110 -0.97 4.50 18.58; Cl111 -6.54 9.24 19.23; Cl112 0.11 8.78 18.69; Cl113 1.67 6.05 18.63; Cl114 -2.55 7.25 18.66"}, "notes_on_the_results": {"doubts": ["The path's start lies 0.40 eV above the adsorbed complex. No path up to it was converged, so a higher saddle may lie there. Or a much easier way may start from that complex.", "At the path's start Ta109–Cl111 parted already. No saddle was located for that, and one may lie higher.", "The single point of the lowest product has a force of 0.12 eV/Å, where the run that made its structure had 0.02.", "The program warned of the electronic state or energy of the lowest product (changed order, unconfirmed state).", "At the saddle none of the step's own bonds is clearly forming or breaking: each is either well beyond a bond's length or little changed by the unstable mode, in which H108 moves most. So it's either a very loose saddle or that of another motion on the way, such as a group's turning. Values that rest on it are this path's, and a better path may lie lower.", "This path's product lies 1.5 eV above the lowest that was found in r²SCAN+rVV10, so the rise to it is this path's alone, and the step's may be far lower.", "The program warned of the electronic state or energy of the path's start (changed spin, unconfirmed state).", "The program warned of the electronic state or energy of the saddle (changed order, unconfirmed state).", "The program warned of the electronic state or energy of the path's end (changed order, unconfirmed state).", "The program warned of the electronic state or energy of the adsorbed complex (unconfirmed state).", "The program warned of the electronic state or energy of the surface after the step (unconfirmed state)."]}, "run_times": ["search for the step's paths with the learned potential PET-MAD and D3(BJ), 2 runs (114 atoms): 2,881 to 7,503 s each on 16 vCPUs (AMD EPYC).", "first guesses at the step's saddles with the learned potential PET-MAD and D3(BJ), 2 runs (114 atoms): 203 to 328 s each on 16 vCPUs (AMD EPYC, Intel Xeon).", "searches for saddles and their ends with a learned potential, and not DFT, 6 runs (114 atoms): 14 to 279 s each on one shared H100.", "turning groups about their bonds, with no energies, 2 runs: 2 to 3 s each on 4 vCPUs (AMD EPYC, Intel Xeon).", "relaxations with a learned potential, and not DFT, 3 runs (112 to 114 atoms): 14 to 33 s each on one shared H100.", "checks of the proposed structures with the learned potential PET-MAD and D3(BJ), 3 runs (114 atoms): 18 to 561 s each on 8 vCPUs (AMD EPYC, Intel Xeon).", "r²SCAN+rVV10 relaxation in our DFT code, with the learned potential PET-MAD choosing the steps (108 atoms): 159 s on 16 vCPUs (AMD EPYC).", "r²SCAN+rVV10 single point in our DFT code, with a search for lower electronic states (108 atoms): 7,406 s on 16 vCPUs (AMD EPYC).", "r²SCAN+rVV10 relaxation of a molecule in our DFT code, with the learned potential PET-MAD choosing the steps, 3 runs (2 to 6 atoms): 18 to 24 s each on 8 vCPUs (AMD EPYC, Intel Xeon).", "r²SCAN+rVV10 single point of a molecule in our DFT code, with a search for lower electronic states, 3 runs (2 to 6 atoms): 22 to 31 s each on 8 vCPUs (AMD EPYC, AMD EPYC 9755, Intel Xeon).", "r²SCAN+rVV10 search for saddles and their ends in our DFT code, with the learned potential PET-MAD choosing the steps, 2 runs (114 atoms): 39,176 to 55,549 s each on 32 vCPUs (AMD EPYC, Intel Xeon).", "r²SCAN+rVV10 relaxation in our DFT code, with the learned potential PET-MAD choosing the steps, 9 runs (112 to 114 atoms): 1,701 to 6,533 s each on 32 vCPUs (AMD EPYC, Intel Xeon).", "r²SCAN+rVV10 single point in our DFT code, with a search for lower electronic states, 12 runs (112 to 114 atoms): 2,616 to 8,491 s each on 32 vCPUs (AMD EPYC, AMD EPYC 9755, Intel Xeon).", "search for the lowest product with the learned potential PET-MAD and D3(BJ) (114 atoms): 321 s on 16 vCPUs (AMD EPYC).", "rev-vdW-DF2 single point in our DFT code, with a search for lower electronic states, 3 runs (112 to 114 atoms): 407 to 931 s each on 32 vCPUs (AMD EPYC, Intel Xeon).", "RPBE single point in our DFT code, with a search for lower electronic states, 3 runs (112 to 114 atoms): 523 to 677 s each on 32 vCPUs (AMD EPYC).", "rev-vdW-DF2 single point of a molecule in our DFT code, with a search for lower electronic states, 3 runs (2 to 6 atoms): 12 to 35 s each on 8 vCPUs (AMD EPYC, AMD EPYC 9755).", "RPBE single point of a molecule in our DFT code, with a search for lower electronic states, 3 runs (2 to 6 atoms): 6 to 20 s each on 8 vCPUs (AMD EPYC, AMD EPYC 9755).", "rev-vdW-DF2 single point in our DFT code, with a search for lower electronic states (108 atoms): 501 s on 16 vCPUs (AMD EPYC).", "RPBE single point in our DFT code, with a search for lower electronic states (108 atoms): 871 s on 16 vCPUs (AMD EPYC 9755).", "r²SCAN+rVV10 force constants by finite differences in our DFT code, 6 runs (112 to 114 atoms): 4,662 to 12,386 s each on 32 vCPUs (AMD EPYC, Intel Xeon).", "r²SCAN+rVV10 force constants by finite differences in our DFT code, 3 runs (2 to 6 atoms): 25 to 255 s each on 8 vCPUs (AMD EPYC, AMD EPYC 9755).", "r²SCAN+rVV10 force constants by finite differences in our DFT code, 2 runs (108 atoms): 3,131 to 4,202 s each on 16 vCPUs (AMD EPYC 9755, Intel Xeon).", "rev-vdW-DF2 single points on 4 structures in our DFT code, with a search for lower electronic states (114 atoms): 2,703 s on 32 vCPUs (AMD EPYC 9755).", "RPBE single points on 4 structures in our DFT code, with a search for lower electronic states (114 atoms): 3,063 s on 32 vCPUs (AMD EPYC 9755)."]}